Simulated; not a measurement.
{"formula": "Ir2CrGa", "space_group": "I4/mmm", "property": "orbital make-up of the electronic states", "method": {"name": "r²SCAN, with Löwdin's projections of the states", "program": "our DFT code", "known_error": "In our tests on 61 crystals, our DFT code and VASP agreed within 0.05 eV on a centre and 1 point on a share nine times in ten, but another choice of orbitals often changes a share by 10 to 60% of itself, and typically moves a centre by 0.1 eV, or by 0.3 for an early metal's d and 0.7 for a metal's p."}, "notes": ["Our DFT code projects the states on free atoms' orbitals, made orthogonal by Löwdin's method, and our own script averages over energy, so counts and shares are approximate.", "A shell's centre is the mean energy of the middle 80% of its filled states, over all its element's atoms, and its marks are the means around their 10% and 90% points. Its count includes its share of the bonds, so a formally empty shell has one too.", "Energies are from the Fermi level, and states are counted down to −12 eV, or −17 for Cr 3d, Ga 4s and Ga 4p. A shell may have gaps between its marks, so its centre is a mean and needn't be a level. Weight in a distant band can pull a mark far out, and the centre too.", "Densities of states are of both spins, and are converged to about 5%, except beside narrow peaks and in dips. Those at the Fermi level are averaged over about 0.1 eV, so beside a steep edge they take in its tail.", "The rest of the states lies in shells that aren't named, such as most elements' outer s, or in no orbital, as between the atoms. Most metals' empty p shells aren't projected on, so their neighbours' counts and shares take in part of that weight.", "These states are calculated without spin–orbit coupling, which would split Ir 5d.", "The remaining notes are on the crystal's structure and ground state.", "r²SCAN can give a metal moments that are too large, or that the real one lacks, and can choose the wrong order."], "structure": {"cell": {"a": 4.017, "c": 6.809}, "sites": [["Ir", "4d", 0, 0.5, 0.25], ["Cr", "2a", 0, 0, 0], ["Ga", "2b", 0, 0, 0.5]], "relaxed_in": "r²SCAN", "starting_structure": "a calculated one from the Alexandria database"}, "values": {"filled_shells": {"Ir 5d": {"electrons_per_atom": 8.0, "centre_eV": -3.21, "lower_mark_eV": -5.6, "upper_mark_eV": -1.0}, "Cr 3d": {"electrons_per_atom": 4.9, "centre_eV": -2.36, "lower_mark_eV": -5.3, "upper_mark_eV": -0.7}, "Ga 4s": {"electrons_per_atom": 1.2, "centre_eV": -7.69, "lower_mark_eV": -9.9, "upper_mark_eV": -1.6}, "Ga 4p": {"electrons_per_atom": 2.4, "centre_eV": -4.53, "lower_mark_eV": -7.2, "upper_mark_eV": -1.2}}, "states_at_the_fermi_level_per_eV_per_atom": 0.28, "mean_states_per_eV_per_atom_in_ranges_from_the_fermi_level": {"−1.5 to 0 eV": 0.85, "−0.3 to 0 eV": 0.27, "0 to 0.3 eV": 0.35, "0 to 1.5 eV": 0.51}, "shares_at_the_fermi_level_percent": {"Ir 5d": 48, "Cr 3d": 35, "Ga 4p": 10, "Ga 4s": 1, "the rest": 6}, "states_at_the_fermi_level_per_eV_per_atom_of_its_element": {"Ir 5d": 0.27, "Cr 3d": 0.39, "Ga 4s": 0.015, "Ga 4p": 0.12}}, "ground_state": {"method": "r²SCAN", "program": "our DFT code", "energy_above_hull_meV_per_atom": 0, "magnetic_order": "antiferromagnetic"}, "notes_on_the_results": {"notes": ["Within 1.5 eV of the Fermi level the density of states, per eV and atom and averaged over about 0.1 eV, is highest (1.61) at −0.90 eV. Within 1.5 eV of the Fermi level it is lowest (0.23) at −0.10 eV."]}, "run_times": {"this_property": ["Our DFT code, r²SCAN single point with density of states (16 atoms, 7×7×7 k-mesh, 13×13×13 k-mesh for the density of states, spin-polarised): 60 s on 16 vCPUs (AMD EPYC)."]}}